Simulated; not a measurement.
{"formula": "SnNSe", "space_group": "P2_1/c", "property": "relaxed structure and formation energy", "method": {"name": "r²SCAN+rVV10", "program": "dft", "known_error": "On layered crystals in our tests, it missed measured formation enthalpies by 0.08 eV per atom and volumes by 1.9% on average. Its competing phases and elements may have used any of our builds. Put on one zero, their energies agreed within 0.13 meV per atom in nine of ten, but about one magnetic run in fifty ended in another state."}, "notes": ["The values with spin–orbit coupling rest on a further run, with no atom moved. All the others leave it out.", "The hull is built from a list of measured and predicted phases of these elements, in the same method. Most of those were relaxed by a learned potential and then loosely by DFT, which in a few left the potential's cell as it was.", "Our list of phases has no other structure of this formula, so none was compared.", "The gap in r²SCAN+rVV10 is typically 20 to 30% too narrow, by our tests."], "caution": "Some of these results are doubtful; see the notes after them.", "structure": {"cell": {"a": 9.524, "b": 4.226, "c": 8.498, "beta": 76.77}, "sites": [["Sn", "4e", 0.1586, 0.2511, 0.3359], ["N", "4e", 0.5112, 0.0767, 0.9466], ["Se", "4e", 0.1302, 0.7504, 0.5918]], "relaxed_in": "r²SCAN+rVV10", "before_relaxation": {"source": "a calculated one from the Alexandria database", "space_group": "P2_1/c", "cell": {"a": 10.546, "b": 4.32, "c": 8.619, "beta": 93.24}, "sites": [["Sn", "4e", 0.1297, 0.2497, 0.3837], ["N", "4e", 0.4831, 0.087, 0.9558], ["Se", "4e", 0.1287, 0.7499, 0.634]]}}, "values": {"formation_energy_eV_per_atom": -0.262, "energy_above_hull_meV_per_atom": 73, "cohesive_energy_eV_per_atom": 3.92, "band_gap_eV": 1.22, "gap_is_direct": false, "least_direct_gap_eV": 1.25, "density_g_per_cm3": 4.22, "volume_Å3_per_atom": 27.75, "magnetic_order": "none", "formation_energy_with_spin_orbit_eV_per_atom": -0.255, "band_gap_with_spin_orbit_eV": 1.16, "least_direct_gap_with_spin_orbit_eV": 1.2, "dimensions_of_bonding": 2, "is_polar": false, "nearest_neighbours_Å": {"N–N": 1.1, "Sn–Se": 2.68}, "neighbours": {"Sn": "5 Se at 2.68 to 3.02 Å", "N": "1 N at 1.10 Å", "Se": "5 Sn at 2.68 to 3.02 Å"}, "lowest_mixture_of_other_formulas": [{"formula": "SnSe", "space_group": "Pnma", "share_of_atoms": 0.667, "formation_energy_eV_per_atom": -0.478, "structure_is_from": "the Materials Project"}, {"formula": "N2", "space_group": "P4_2/mnm", "share_of_atoms": 0.333, "formation_energy_eV_per_atom": -0.047, "structure_is_from": "the Materials Project"}], "energy_above_that_mixture_meV_per_atom": 73}, "notes_on_the_results": {"notes": ["DFT reaches this structure both by itself and after a learned potential has taken the relaxation's first steps. No distortion of lower symmetry was looked for, except any that an order of spins or orbitals brings, so the crystal may be unstable against one.", "The crystal's relaxation moved far from the starting structure.", "Through its 5 Se, Sn shares edges with 8 Sn, and corners with 4 Sn (Sn–Se–Sn 170°). That count leaves out N.", "The strongest bonds, judged by their lengths, form layers and separate N₂ groups, and the shortest contact between those is N–Se at 3.44 Å.", "The formation energy is relative to grey Sn, N₂ molecules and trigonal Se.", "No moments survive from a start with parallel spins.", "The band gap is indirect, from a point near k = (0.28, 0, −0.21) to a point near k = (0.5, 0.4, 0). The least direct gap lies at a point near k = (0.5, 0.4, 0). Here k is in the reciprocal axes of the conventional cell."]}, "run_times": {"relaxation_and_ground_state": ["The learned potential PET-MAD, first guess at the structure, which DFT may not use (12 atoms): 15 s on 4 vCPUs (AMD EPYC).", "r²SCAN+rVV10 single point, 3 runs (12 atoms, 24 k-points): from 5 s to 11 s (spin-polarised) on 4 vCPUs (AMD EPYC), summing to 27 s.", "r²SCAN+rVV10 relaxation, 4 runs (12 atoms): from 8 s (24 k-points, 7 steps) to 16 s (120 k-points, 2 steps) on 16 vCPUs (Intel Xeon), summing to 51 s.", "r²SCAN+rVV10 relaxation (12 atoms, 16 k-points, 9 steps): 15 s on 4 vCPUs (AMD EPYC).", "r²SCAN+rVV10 single point with band energies, 3 runs (12 atoms, 30 k-points): from 12 s (bands at 63 k-points) to 18 s (bands at 74 k-points) on 16 vCPUs (Intel Xeon), summing to 43 s.", "r²SCAN+rVV10+SOC single point with band energies (12 atoms, 24 k-points, bands at 14 k-points): 15 s on 16 vCPUs (Intel Xeon).", "Together these used 33 vCPU-minutes."]}}